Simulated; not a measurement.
{"formula": "Ba8Ni2Au", "space_group": "C2/m", "property": "Mössbauer parameters", "of": {"nucleus": "197Au"}, "method": {"name": "r²SCAN", "program": "dft", "known_error": "Those of linear gold(I) were 11 to 38% too small, and those of square-planar gold(III) up to 1.9 mm/s off, most of all where the measured one is near zero."}, "notes": ["Spin–orbit coupling is left out, which can move the gradients at and beside Au. In our tests it moved some heavy elements' by next to nothing, and Bi's in Bi₂Se₃ by over half.", "The line was fitted to shifts from −1.47 to +2.45 mm/s, so one outside that range may be further off."], "structure": {"cell": {"a": 14.281, "b": 11.018, "c": 6.801, "beta": 92.14}, "sites": [["Ba", "4i", 0.1795, 0, 0.7365], ["Ba", "4i", 0.3966, 0, 0.2549], ["Ba", "8j", 0.1101, 0.2271, 0.2372], ["Ni", "4i", 0.3887, 0, 0.7537], ["Au", "2a", 0, 0, 0]], "relaxed_in": "r²SCAN", "starting_structure": "a calculated one from the Alexandria database"}, "values": {"sites": {"Au": {"isomer_shift_mm_per_s": null, "quadrupole_splitting_mm_per_s": 0.98, "Vzz_1e21_V_per_m2": 8.6, "asymmetry": 0.7, "Vzz_axis": "towards a neighbouring Ba"}}}, "ground_state": {"method": "r²SCAN", "program": "dft", "energy_above_hull_meV_per_atom": null, "magnetic_order": "none"}, "notes_on_the_results": {"notes": ["The parameters are for atoms at rest. Velocities are for the γ ray of 77.3 keV. The splitting has the sign of eQVzz, for the ground level's tabulated quadrupole moment Q of +547 mb (Stone, IAEA, INDC(NDS)-0833, 2021).", "At Au the isomer shift comes out as +8.66 mm/s.", "By Löwdin's projections in the DFT code, Au's d orbitals hold 9.69 electrons, and dxy + dx²−y² − (dxz + dyz)/2 − dz² is +0.02, with z along the axis of Vzz. These counts move charge from anions to cations, so they compare only between sites with like neighbours, and to about 0.03 electron. A positive imbalance makes Vzz more positive, but uneven p orbitals, which aren't counted, often outweigh it.", "The isomer shift is against a source in Pt, from the density at the nucleus by a straight line that is fitted to the measured shifts of 12 sites. It misses those by nearly a fifth of their range, so the shift isn't given as a value.", "The remaining notes are on the crystal's structure and ground state.", "We don't give the energy above the hull, which is in doubt."]}, "run_times": {"this_property": ["r²SCAN single point with electric field gradients (11 atoms, 360 k-points): 2.9 min on 4 vCPUs (Intel Xeon).", "r²SCAN single point with electric field gradients on a coarser k-mesh as a check (11 atoms, 192 k-points): 64 s on 4 vCPUs (Intel Xeon).", "r²SCAN single point (11 atoms, 192 k-points): 25 s on 16 vCPUs (AMD EPYC).", "Together these used 22 vCPU-minutes."]}}